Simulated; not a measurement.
{"formula": "Bi3O4F", "space_group": "C2", "property": "band gap", "method": {"name": "HSE06, without phonons or spin–orbit coupling, but for the values that name the coupling", "program": "dft", "known_error": "In our tests on 56 compounds of Tl, Pb or Bi, HSE06 without spin–orbit coupling missed the measured gap by 0.5 eV on average, and was usually too wide."}, "notes": ["The change that spin–orbit coupling makes to the gap is from HSE06 made self-consistent with it.", "In our tests on 16 gaps under 4 eV, HSE06 with the coupling was 0.2 eV narrower than measured on average, and it can be 1 eV narrower in an ionic crystal.", "Coordinates of k are in the reciprocal axes of the conventional cell."], "caution": "The crystal's structure or ground state is in some doubt; see the notes after the results.", "values": {"band_gap_eV": 3.59, "gap_type": "indirect", "valence_top_at": "zone-boundary point k = (0.5, 0.5, 0)", "conduction_bottom_at": "zone-boundary point k = (1, 0, 0)", "least_direct_gap_eV": 3.63, "least_direct_gap_at": "zone-boundary point k = (1, 0, 0)", "band_gap_with_spin_orbit_eV": 3.3, "least_direct_gap_with_spin_orbit_eV": 3.33}, "structure": {"cell": {"a": 17.62, "b": 5.654, "c": 5.755, "beta": 100.12}, "sites": [["Bi", "2a", 0, 0, 0], ["Bi", "2b", 0, 0.4157, 0.5], ["Bi", "4c", 0.1565, 0.9196, 0.5368], ["Bi", "4c", 0.1569, 0.5017, 0.0297], ["O", "4c", 0.0689, 0.1409, 0.3618], ["O", "4c", 0.0705, 0.278, 0.8612], ["O", "4c", 0.0999, 0.7582, 0.7998], ["O", "4c", 0.1035, 0.6661, 0.2984], ["F", "4c", 0.248, 0.5203, 0.7403]], "relaxed_in": "r²SCAN", "starting_structure": "a calculated one from the Alexandria database"}, "ground_state": {"method": "r²SCAN", "program": "dft", "energy_above_hull_meV_per_atom": 31, "band_gap_eV": 2.97, "band_gap_with_spin_orbit_eV": 2.68, "magnetic_order": "none"}, "notes_on_the_results": {"notes": ["The remaining notes are on the crystal's structure and ground state.", "Another structure of this formula, one from the Materials Project in space group P2/c, lies 17 meV per atom below the crystal."]}, "run_times": {"this_property": ["HSE06 single point with band energies, 2 runs (16 atoms): 24 s (36 k-points, bands at 3 k-points) and 31 s (15 k-points, bands at 4 k-points) on 16 vCPUs.", "HSE06+SOC single point with band energies (16 atoms, 15 k-points, bands at 4 k-points): 91 s on 16 vCPUs (AMD EPYC).", "Together these used 39 vCPU-minutes."]}}